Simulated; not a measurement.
{"formula": "Ba2ZrTiN4", "space_group": "P4mm", "property": "piezoelectric response", "method": {"name": "r²SCAN, from the Berry phases and stresses of strained cells, the Born charges and the vibrations at Γ, at 0 K", "program": "dft", "known_error": "In our tests of r²SCAN on three crystals like wurtzite, d₃₃ was 2 to 20% from the measured one, and a soft crystal's coefficients, or those whose electrons' and atoms' parts largely cancel, can be much further off."}, "notes": ["The coefficients are the independent ones of one domain, in Voigt's notation, with x along a and y in the plane of a and b. e is for a held strain, and d for a free crystal. Both change sign in the inverted crystal.", "The remaining notes are on the crystal's structure and ground state.", "The gap in r²SCAN is typically 20 to 30% too narrow, by our tests."], "structure": {"cell": {"a": 4.066, "c": 8.283}, "sites": [["Ba", "1a", 0, 0, 0], ["Ba", "1b", 0.5, 0.5, 0.3191], ["Zr", "1a", 0, 0, 0.5948], ["Ti", "1b", 0.5, 0.5, 0.7635], ["N", "1a", 0, 0, 0.3531], ["N", "1b", 0.5, 0.5, 0.9816], ["N", "2c", 0.5, 0, 0.6924]], "relaxed_in": "r²SCAN", "starting_structure": "a calculated one from the Open Quantum Materials Database"}, "values": {"largest_longitudinal_e_C_per_m2": 0.95, "largest_longitudinal_d_pC_per_N": 12.9, "largest_shear_d_pC_per_N": 13.5, "size_of_hydrostatic_d_pC_per_N": 3.4, "largest_longitudinal_g_mV_m_per_N": 63.3, "largest_thickness_coupling_k2_percent": 3.7, "largest_shear_thickness_coupling_k2_percent": 3.9, "largest_clamped_film_e31f_C_per_m2": 1.03, "largest_harvesting_figure_GPa": 5.4, "e_C_per_m2": {"e15": -0.03, "e31": 0.48, "e33": -0.95}, "d_pC_per_N": {"d15": -0.8, "d31": 4.8, "d33": -12.9}, "elastic_constants_GPa": {"C11": 175, "C12": 122, "C13": 71.9, "C33": 127, "C44": 36.6, "C66": 114}}, "ground_state": {"method": "r²SCAN", "program": "dft", "energy_above_hull_meV_per_atom": 8, "magnetic_order": "none"}, "notes_on_the_results": {"notes": ["The longitudinal e is largest in size along c, at −0.95 C/m². Of that, +0.07 comes from the electrons with the atoms held, and −1.02 from the atoms' shifts, to which the vibration at 120 cm⁻¹ (63% Ba, 15% N and 15% Zr, by kinetic energy) gives −0.78.", "A plate's most nearly longitudinal thickness vibration has a coupling k² of up to 3.7%, with the plate's normal along c. Along it, the static permittivity with the cell held is 21.2, and the stiffness against stretching is 127 GPa. A shear thickness vibration's k² is up to 3.9%, with the normal along (x, y, z) = (0.53, 0.00, 0.85). Its motion is along (x, y, z) = (0.80, 0.00, −0.60), with an e of 0.58 C/m² in size and a stiffness at zero field of 38.1 GPa. The static permittivity along that normal is 24.9.", "In a film that its substrate holds in the plane, the transverse coefficient e₃₁,f, which is the charge on its faces for a stretch in the plane, is up to 1.03 C/m² in size, with the film's normal along (x, y, z) = (0.13, 0.13, 0.98). With that normal, e₃₁,f is +1.03 C/m² for a stretch along (x, y, z) = (0.71, −0.71, 0.00), against +0.82 for one across that. Of the +1.03, −0.04 comes from the electrons with the atoms held, and +1.07 from the atoms' shifts, to which the vibration at 114 cm⁻¹ (78% Ba, by kinetic energy) gives +0.57. The harvesting figure e₃₁,f²/ε is up to 5.4 GPa, with the normal along c, where e₃₁,f is 1.02 C/m² in size and the film's relative permittivity is 22.0.", "In size, the largest longitudinal d is 12.9 pC/N, along c. The largest voltage coefficient g of a plate with electrodes on its faces, which is d over the free crystal's permittivity, both along its normal, is 63.3 mV m/N, along c. The largest shear coefficient of any cut is 13.5 pC/N in size, with the field along any direction 36° from c, and the shear in a plane that contains the field. The hydrostatic coefficient, which is the polarisation that an equal pressure on all sides gives, is 3.4 pC/N in size. For a field along the polar axis, in whichever sense gives the larger result, the least of the three principal strain coefficients is −4.8 pC/N."]}, "run_times": {"this_property": ["r²SCAN DFPT Γ-point phonons, permittivity and Born charges with their ground state (8 atoms, 192 k-points, further k-points of its own for the field's response): 37 s on 16 vCPUs (Intel Xeon).", "r²SCAN single point with Berry-phase polarisation, 5 runs (8 atoms, 256 k-points): 8 to 17 s each on 4 vCPUs, summing to 61 s.", "Together these used 14 vCPU-minutes."]}}